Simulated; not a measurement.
{"formula": "ZnBe3Te4", "space_group": "P-43m", "property": "point defect", "of": {"defect": "N on Te's site"}, "method": {"name": "r²SCAN supercell at one k-point, searched from several starting structures in PBEsol, corrected for its size, and set against HSE06's band edges", "program": "VASP 6.6.1, with our DFT code for the band edges and the permittivity, and pydefect 0.10.1 for the correction", "known_error": "Twenty-four acceptors' levels were 0.26 eV from measured ones on average, and mostly too deep; formation energies were 0.5 eV off for Schottky and Frenkel pairs, nearly all in halides, and a like calculation of neutral oxygen vacancies was 0.8 eV off."}, "notes": ["Charges from +1 to −1 were calculated, in a supercell of 48 atoms whose images lie 10.0 Å apart. There, at one mean-value k-point, away from Γ, VASP relaxed ten defect structures with PBEsol, and then, with r²SCAN, the best at each charge that the defect held. A relaxation stops, often at its first step in the second functional, once it is predicted to gain under 4 meV more in the first or 8 meV in the second, and that gain is counted. One that runs out of steps may have up to 50 meV left. The size correction (after Kumagai and Oba) uses a static permittivity of 8.8.", "N₂ is taken as no richer than at 1000 K and 1 bar, and all else is at 0 K.", "The remaining notes are on the crystal's structure and ground state.", "The gap in r²SCAN is typically 20 to 30% too narrow, by our tests.", "With spin–orbit coupling a gap in r²SCAN is usually too narrow, so it needn't be nearer the real one than the gap without."], "caution": "Some of these results are doubtful; see the notes after them.", "values": {"host_band_gap_eV": 2.71, "stable_charges": [0, -1], "transition_levels": [{"charges": "0/-1", "above_valence_band_eV": 0.12, "below_conduction_band_eV": 2.59, "kind": "shallow acceptor"}], "formation_energy_with_fermi_level_at_valence_band_top_eV": {"0": 3.22, "-1": 3.34}, "formation_energy_with_fermi_level_in_mid_gap_eV": 1.98, "growth_for_these_energies": {"favours_the_defect": "most", "chemical_potentials_from_elements_at_0_K_eV": {"N": -1.65, "Te": 0.0}, "in_equilibrium_with": ["the phases into which the crystal would decompose, in its place", "elemental Te", "solid BeTe from the Materials Project", "solid Be₃N₂ from the Materials Project"]}}, "structure": {"cell": {"a": 5.777}, "sites": [["Zn", "1a", 0, 0, 0], ["Be", "3c", 0, 0.5, 0.5], ["Te", "4e", 0.2595, 0.2595, 0.2595]], "relaxed_in": "r²SCAN", "starting_structure": "a calculated one, made by putting other elements into a structure from the Materials Project or the Crystallography Open Database and relaxing it with the learned potential PET-OMat"}, "ground_state": {"method": "r²SCAN", "program": "our DFT code", "energy_above_hull_meV_per_atom": 17, "magnetic_order": "none"}, "notes_on_the_results": {"notes": ["Aligned by the mean electrostatic potential, HSE06's valence-band top lies 0.28 eV below r²SCAN's, and its conduction-band bottom 0.17 eV above r²SCAN's, whose gap is 2.26 eV with the supercell's settings. These values leave out spin–orbit coupling, which narrows the ground state's gap by 0.28 eV. Unless it is said below, a deep level stays put while those edges move, so its depth changes by that edge's shift.", "The level (0/−1) is shallow: no deeper state of its hole was found by a search that began in PBEsol, and a hydrogen-like model with a calculated band mass of 0.67 free-electron masses binds it by roughly 0.12 eV.", "At a charge of −1, it has 3 Be at 1.69 Å and 1 Zn at 2.06 Å, where Te had 3 Be at 2.47 Å and 1 Zn at 2.60 Å, and 3 Be atoms have moved 0.7 to 0.8 Å towards the defect's site.", "These energies put the crystal 17 meV per atom above its competing phases of other formulas, which is within the functional's error, so it is taken as level with them, which narrows the chemical potentials' range or fixes them.", "Only the nearest neighbours are listed, so longer bonds may be left out. HSE06 often makes so wide a gap too narrow, by a few tenths of an eV or, in the widest, by over 2 eV, so levels may lie further from one edge or both than is given, and one just inside the true gap may be missed. The edges' error also passes into the formation energies of charged states, and of those with a shallow or localised carrier."]}, "run_times": {"this_property": ["Our DFT code, r²SCAN single point (8 atoms, 54 k-points): 6 s on 4 vCPUs (AMD EPYC).", "Our DFT code, HSE06 single point (8 atoms, 54 k-points): 15 s on 16 vCPUs (AMD EPYC).", "Our DFT code, r²SCAN single point with band energies (8 atoms, 5×5×5 k-mesh, bands at 4 k-points): 8 s on 4 vCPUs (AMD EPYC).", "Our DFT code, r²SCAN DFPT Γ-point phonons, permittivity and Born charges with their ground state (8 atoms, 5×5×5 k-mesh, further k-points of its own for the field's response): 18 s on 16 vCPUs (AMD EPYC).", "pydefect, finite-size charge corrections, 9 runs: 2 to 3 s each on 4 vCPUs (AMD EPYC), summing to 20 s.", "Its runs, timed or not, include those on the perfect crystal, and any on an element, but not those behind its hull of competing phases."]}}